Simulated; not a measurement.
{"step": "CH3N(CH)CCH* → CH3NCCH* + CH*", "face": "CoAl(110)", "about": "Part of a network of reactions for the thermal atomic layer deposition of CoAl on itself. The slab was cut from the crystal at rev-vdW-DF2's lattice (a = 2.839 Å), and is 6.2 Å thick, with its lowest 50% of atoms held and Al and Co outermost. It's the face that NiAl and RhAl have lowest in rev-vdW-DF2, and its surface energy is 5% above that of CoAl's own lowest, (210), at the middle of the film's range of chemical potentials. In rev-vdW-DF2's tests of this slab with Cl, CO and an adatom, a finer k-mesh than the energies' moved an energy of adsorption by up to 0.02 eV (0.8%), a wider cell (where the site was the same) by 0.006 eV (0.3%), and more held layers by 0.04 eV (1.9%), where the percentages are of those energies' mean size. The clean slab has no moment in rev-vdW-DF2, but r²SCAN+rVV10 has a magnetic state that is 41 meV an atom lower, which isn't used.", "method": "Plane-wave PAW DFT in our DFT code. rev-vdW-DF2 made the structures and vibrations, from starts that learned potentials proposed, and r²SCAN+rVV10, optB88-vdW and RPBE are single points on those structures. optB88-vdW is close kin to rev-vdW-DF2, so their agreement shows little, and RPBE has no dispersion, so it binds large fragments too weakly. A star marks what is adsorbed. Each fragment is alone in its cell on a clean face, where a film that grows is crowded and rough. Energies are electronic, with no zero-point energy unless they say so. The slab is Al32Co32, with its lowest 32 atoms held, in a cell of 0.91 nm² by 22.5 Å, with a dipole correction. Its k-mesh is 2×2 shifted for structures and 3×3 shifted for energies, which are extrapolated from a Gaussian smearing of 0.2 eV. Each energy had a search for lower electronic states. rev-vdW-DF2's also tested for a magnet, and the other methods have spin only where it found one. Wavenumbers are with the slab held still, so by the reduced mass the stretch of a bond to one of its atoms is too low, by up to about half where that atom is much the lighter. Reactants and products are each at their lowest found, and apart, from runs that aren't among those timed here. Atoms count as bonded within 1.22 times the sum of their covalent radii plus 0.1 Å, and hollows of different stacking aren't told apart.", "search": "The learned potential PET-MAD began 18 scans and 40 guesses with the bonds half made, and refined the lowest, which it also tried at 24 other places. Another learned potential climbed from 32 copies of the lowest tops. DFT tried 1 of the lowest paths, and a lower one may exist. Moves between sites and conformers are taken to be faster than the step. One calculator jumped between all these structures, which is the likely cause of any warning on its trajectory's energy.", "known_errors": ["Against 15 barriers of small molecules on Ru, Rh, Ir and NiAl, derived from measurements (three are those of functionals that match molecular beams, one of them RPBE), the mean absolute error was 0.41 eV (46% of the mean size) in rev-vdW-DF2, 0.50 (55%) in r²SCAN+rVV10, 0.35 (39%) in optB88-vdW and 0.16 (18%) in RPBE. On average rev-vdW-DF2 put the 7 from the gas 0.56 eV (77%) too low, the 5 splittings on the surface 0.29 eV (31%) too low and the 3 recombinations 0.28 eV (22%) too high. In rev-vdW-DF2, 29 differences between them of over 0.2 eV (0.87 on average) were 58% off, and 86% had the right sign. So rev-vdW-DF2 missed our pass mark (0.2 eV and 25%, with differences under 50% off and 85% right in sign). RPBE met it. Trends between faces are barely tested. No measured case had a halogen, a precursor or a large ligand, or was on Mo or a silicide.", "A random 162 steps were searched again on PET-MAD alone, about three times as hard and from another seed. In rev-vdW-DF2 its top was over 0.1 eV lower (about 14% of a typical barrier) in 24, and that much higher in 11. Only 10 of the lower ones were converged saddles that lead to the products, and those were at most 0.5 eV lower.", "As a test of the program alone, VASP made r²SCAN+rVV10 single points on the same structures for 1099 steps of smaller fragments without spin. Its barriers differed from our DFT code's by a mean 0.004 eV (0.6% of their mean size), and by at most 0.03."], "outcome": "The top is a saddle that was converged on DFT's forces, with a negative curvature along its mode. DFT relaxations from its two sides gave the structures before and after it. Those could stop at 0.05 eV/Å, so either may be a shelf and no true minimum.", "top_above_the_reactants_eV": {"rev-vdW-DF2": 0.59, "r²SCAN+rVV10": 0.62, "optB88-vdW": 0.6, "RPBE": 0.65, "range": "0.06 eV, 10% of their mean size (0.03 eV without RPBE)"}, "reaction_energy_eV": {"rev-vdW-DF2": -0.14, "r²SCAN+rVV10": -0.16, "optB88-vdW": -0.15, "RPBE": -0.07, "range": "0.09 eV, 69% of their mean size (0.02 eV without RPBE)", "signs": "agree"}, "rates": {"about": "By transition-state theory, at kT/h over the highest in free energy of the top and the two sides, with no tunnelling, diffusion or count of equivalent paths. Where two fragments meet, a constant is per site, and is to be multiplied by both coverages. The adsorbate's atoms vibrate harmonically on a rigid slab, with imaginary modes and those under 50 cm⁻¹ raised to that, which understates the entropy of what is loosely bound.", "°C": [200, 300, 400], "forward": {"rev-vdW-DF2_zero_point_change_to_the_top_eV": -0.1, "rev-vdW-DF2_prefactor_over_the_top_at_300_°C_per_s": "6.0e+12", "log10_rate_constant_per_s": {"rev-vdW-DF2": [7.5, 8.5, 9.2], "r²SCAN+rVV10": [7.2, 8.2, 9.0], "optB88-vdW": [7.4, 8.4, 9.1], "RPBE": [6.9, 7.9, 8.7], "range": [0.6, 0.6, 0.5], "range_without_RPBE": [0.3, 0.3, 0.2]}}, "backward": {"rev-vdW-DF2_zero_point_change_to_the_top_eV": -0.01, "rev-vdW-DF2_prefactor_over_the_top_at_300_°C_per_s": "7.2e+12", "log10_rate_constant_per_s": {"rev-vdW-DF2": [5.1, 6.5, 7.5], "r²SCAN+rVV10": [4.7, 6.1, 7.1], "optB88-vdW": [5.0, 6.4, 7.4], "RPBE": [5.3, 6.7, 7.6], "range": [0.6, 0.6, 0.5], "range_without_RPBE": [0.4, 0.4, 0.4]}}}, "in_rev-vdW-DF2": {"apart": {"CH3N(CH)CCH*": "C to 1 Al and 2 Co (×2); C to 1 Al and 1 Co", "CH*": "C to 2 Al and 2 Co", "CH3NCCH*": "C to 2 Al and 1 Co; C to 2 Al and 2 Co; N to 1 Al and 1 Co"}, "along_the_path": {"before": {"eV_against_the_top_on_the_structures_mesh": -0.58, "parting_N4–C5_Å": 1.44, "bonded": "C to 1 Al and 2 Co (×3); N to 1 Al"}, "top": {"eV_against_the_top_on_the_structures_mesh": 0.0, "parting_N4–C5_Å": 2.03, "bonded": "C to 1 Al and 2 Co (×3); N to 1 Al"}, "after": {"eV_against_the_top_on_the_structures_mesh": -0.37, "parting_N4–C5_Å": 2.79, "bonded": "C to 1 Al and 2 Co; C to 1 Al and 1 Co; N to 1 Al; C to 2 Al and 2 Co"}}, "at_the_top": {"bonds_to_the_slab_Å": {"C1–Co(s)": [2.02, 2.08], "C1–Al(s)": [2.11], "C3–Co(s)": [1.94, 2.32], "C3–Al(s)": [2.08], "N4–Al(s)": [2.36], "C5–Co(s)": [1.88, 1.94], "C5–Al(s)": [2.12]}, "own_bonds_Å": {"C1–C3": 1.39, "C3–N4": 1.33, "N4–C7": 1.45}, "bader_charge_e": -1.9, "bader_charges_e": {"C1": -0.69, "C3": -0.04, "N4": -1.01, "C5": -0.67, "C7": 0.34}, "work_function_eV": {"clean": 5.0, "with_it": 4.32}, "d_band_centre_of_the_bonded_atoms_when_clean_eV": -0.72, "largest_move_of_a_slab_atom_Å": 0.23, "wavenumbers_cm-1": "301i 101 135 183 206 272 279 310 403 414 484 582 616 662 729 879 997 1006 1056 1089 1146 1369 1413 1421 1480 2848 2958 2975 3018 3026", "structure_Å": "C1 0.00 0.00 1.37; H2 -0.51 0.34 2.28; C3 1.30 -0.50 1.37; N4 2.12 -1.23 2.13; C5 3.56 -2.31 1.20; H6 3.92 -2.55 2.21; C7 1.52 -2.07 3.15; H8 0.88 -1.45 3.81; H9 0.88 -2.86 2.70; H10 2.30 -2.54 3.75; Al(s) -1.23 0.97 -0.05; Co(s) -0.27 -1.34 -0.12; Co(s) 1.28 0.78 -0.07; Al(s) 2.21 -1.48 -0.21; Co(s) 4.61 -1.50 -0.13; Co(s) 3.07 -3.68 -0.09"}}, "run_times": ["a search for a fragment's poses with the learned potential PET-MAD (74 atoms): 422 s on 16 vCPUs (AMD EPYC).", "a search for a step's saddles with the learned potential PET-MAD (74 atoms): 641 s on 16 vCPUs (AMD EPYC).", "rev-vdW-DF2 search for a saddle and its ends in our DFT code, with the learned potential PET-MAD choosing the steps (74 atoms): 222 s on 16 vCPUs (AMD EPYC).", "rev-vdW-DF2 relaxation of a slab in our DFT code (64 atoms): 17 s on 16 vCPUs (AMD EPYC).", "rev-vdW-DF2 single point on a slab in our DFT code, with a search for lower electronic states, 3 runs (64 to 74 atoms): 11 to 613 s each on 16 vCPUs (AMD EPYC, Intel Xeon).", "r²SCAN+rVV10 single point on a slab in our DFT code, with a search for lower electronic states, 2 runs (64 to 74 atoms): 62 to 87 s each on 16 vCPUs (AMD EPYC).", "optB88-vdW single point on a slab in our DFT code, with a search for lower electronic states, 2 runs (64 to 74 atoms): 23 to 31 s each on 16 vCPUs (AMD EPYC).", "RPBE single point on a slab in our DFT code, with a search for lower electronic states, 2 runs (64 to 74 atoms): 15 to 95 s each on 16 vCPUs (AMD EPYC, Intel Xeon).", "searches for saddles and their ends with a learned potential, and not DFT (74 atoms): 25 s on one shared H100.", "rev-vdW-DF2 force constants of an adsorbate by finite differences in our DFT code, 2 runs (74 atoms): 280 to 361 s each on 16 vCPUs (AMD EPYC)."]}